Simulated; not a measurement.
{"formula": "Ba2Ti7O16", "space_group": "R-3", "property": "vacancy", "of": {"defect": "Ti vacancy", "charge": 0}, "method": {"name": "r²SCAN supercell, relaxed in a fixed cell", "program": "dft", "known_error": "In 25 pure metals the vacancy's energy was 0.3 eV from the measured one on average and up to 1.1 eV off, and five vacancies other than O's in compounds with a gap were 0.2 to 1.1 eV too low; no alloy or metallic compound was checked, and of magnetic compounds only two oxides, whose O vacancies were 0.3 and 0.9 eV too high."}, "notes": ["Only the neutral defect was calculated, though in a crystal with a gap a charged one may cost less.", "An element's sites are numbered in the order in which the structure lists them.", "The remaining notes are on the crystal's structure and ground state.", "The gap in r²SCAN is typically 20 to 30% too narrow, by our tests."], "caution": "Some of these results are doubtful; see the notes after them.", "values": {"formation_energy_with_its_atom_put_in_its_element_eV": null, "element_as": null, "change_of_net_moment_muB": null}, "structure": {"cell": {"a": 6.168, "c": 25.366}, "sites": [["Ba", "6c", 0, 0, 0.3337], ["Ti", "3a", 0, 0, 0], ["Ti", "18f", 0.0021, 0.3681, 0.8818], ["O", "6c", 0, 0, 0.2301], ["O", "6c", 0, 0, 0.436], ["O", "18f", 0.0057, 0.2589, 0.9526], ["O", "18f", 0.0161, 0.2803, 0.138]], "relaxed_in": "r²SCAN", "starting_structure": "a guess, made by putting other elements into a known structure and scaling its cell"}, "ground_state": {"method": "r²SCAN", "program": "dft", "energy_above_hull_meV_per_atom": 146, "magnetic_order": "none"}, "notes_on_the_results": {"notes": ["Another defect let the crystal relax to a form that is 2 meV per atom lower, so the crystal is unstable at 0 K, and these numbers are for the undistorted form.", "Its energy isn't settled. Of the 50 atoms over 5.0 Å away, it moves 2 by more than the 0.5 Å that is allowed. The largest such move is O's 0.92 Å, so the supercell may be too small for it, or the crystal unstable. With the atom put back, the supercell doesn't return to the crystal's state, but stays 4.09 eV above it. In a supercell of 100 atoms that repeats every 11.1 Å, the calculation gave 11.07 eV for the vacancy on Ti2, against ω-Ti (space group P6/mmm, lower in r²SCAN than its usual form). Relaxed again without the vacancy, the supercell stays 4.09 eV above the undistorted crystal, so the vacancy is set against the undistorted one, with only 0.05 eV taken off for that. A lone vacancy's energy in this crystal may be very different, so nothing here counts as a value. A learned potential (PET-OMat) gave DFT its first guess. Ten further starting structures for DFT, on one of the sites, had a new bond or two between the vacancy's anions, or one anion moved into the empty site. Those gave no clearly lower form."]}, "run_times": {"this_property": ["The learned potential PET-OMat, relaxations of a supercell with a vacancy (99 atoms, 2 defect positions): 3.2 min on 16 vCPUs (AMD EPYC).", "r²SCAN relaxation in a fixed cell, 15 runs (9 k-points): from 2.8 min (99 atoms, 14 steps) to 7.9 min (99 atoms, 24 steps) on 16 vCPUs (Intel Xeon), summing to 66 min.", "r²SCAN single point, 32 runs: from 53 s (99 atoms, 9 k-points) to 4.2 min (99 atoms, 9 k-points, spin-polarised) on 16 vCPUs (Intel Xeon), summing to 61 min.", "r²SCAN single point, 2 runs (25 atoms): 14 s (36 k-points) and 27 s (108 k-points) on 4 vCPUs (Intel Xeon).", "Together these used 35 vCPU-hours.", "Its runs, timed or not, include those on the perfect crystal, but not any shared ones behind its element's energy."]}}